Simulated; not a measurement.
{"film": "Rh", "face": "Rh(100)", "precursor": "Rh(EtCp)(chd)", "co_reactants": ["NH3"], "abbreviations": {"EtCpH": "1-ethylcyclopentadiene, C7H10", "EtCp": "ethylcyclopentadienyl, C7H9", "chd": "1,3-cyclohexadiene, C6H8", "C6H6": "benzene, C6H6"}, "about": "A calculated cycle of thermal atomic layer deposition (ALD), in growth on one face of the film itself, so it says nothing of nucleation on another material. Its values are calculated, and use a measurement only where they say so. The precursor and the process may never have been tried, and volatility wasn't calculated. * marks an adsorbed species, (g) a gas and (s) a solid. Formulas show which atoms are joined, and no multiple bonds.", "caveat": "In rev-vdW-DF2's tests of this slab with Cl, CO and an adatom, a finer k-mesh than the energies' moved an energy of adsorption by up to 0.01 eV (0.6%), a wider cell (where the site was the same) by 0.007 eV (0.4%), and more held layers by 0.02 eV (1.1%), where the percentages are of those energies' mean size.", "series": ["Thermal ALD on Rh(100) with NH3, in which the metal's precursor changes", "Thermal ALD on Rh(100) from Rh(EtCp)(chd), in which the co-reactant changes", "Thermal ALD from Rh(EtCp)(chd) and NH3, in which the film or its face changes"], "conditions": "Rh(EtCp)(chd) at 10 Pa for 2 s, then NH3 at 100 Pa for 10 s, each followed by 5 s in vacuum.", "method": {"slab": "The slab was cut from the crystal at rev-vdW-DF2's lattice (a = 3.811 Å), and is 7.6 Å thick, with its lowest 60% of atoms held. In rev-vdW-DF2 its surface energy is 14% above that of the lowest face that was tried, (111).", "dft": "Plane-wave PAW DFT in our DFT code. Each adsorbed fragment and each step was calculated alone on a slab about 11 to 14 Å wide. Learned potentials proposed poses and paths, and rev-vdW-DF2 gave the structures and the adsorbates' harmonic vibrations. r²SCAN+rVV10, optB88-vdW and RPBE are single points on those. optB88-vdW is close kin to rev-vdW-DF2, so their agreement shows little. RPBE has no dispersion, and can leave a molecule unbound on those structures, which acts as a false barrier to its landing, so its kinetics means little for bulky precursors.", "network": "The steps were listed by rule: the loss of each ligand, the scissions of small fragments, chosen transfers of H and of ligands, and the ways to volatile products. A step outside that list may be faster. A metal complex or silane that any of our cycles doses is taken only in the pose in which it lands, even where a step makes it on the face. Some have a form that is lower by 0.2 to about 2 eV, so such a step can be far too slow. A larger ligand breaks down only by the one or two routes that a rough search with the learned potential PET-MAD found easiest, and takes H in one order. That choice matters: for one Ru precursor, adding other cycles' carbon fragments cut the growth 7 to 600 times, and the precursor's own deposition thousands of times.", "rates": "Harmonic transition-state theory, on the adsorbates' own modes less a saddle's lowest, with those under 50 cm⁻¹ raised to that, and ideal gases with their full entropy. There's no tunnelling, and equivalent paths count once. Diffusion and a molecule's landing in its adsorbed state are assumed to have no barrier. An atom joins or leaves a solid, with no barrier, as a bare adatom. On a flat face a lone one usually lies well above the solid, so the last ligand may leave more easily at a real step or island. A metal atom can also do so with one of the face's O, as at a kink, and in a further run with one halogen. Either can give etching, which may or may not be real. Where DFT's layers of a compound film's own elements, or of Al or Zn, gather into islands, atoms also pass straight between those and the solids, which can speed etching as well as growth, though a step's values are a lone adatom's. Other atoms first have to leave theirs.", "simulation": "Our own mean-field rate equations, with 15 sites a nm² and nothing fitted to measurements, ran from the clean face for up to 100 cycles. Residues can go on building up for thousands, so even a growth that isn't marked as still changing may later fall, or stop. By-products never return, one with a metal, Si or B but no C or H leaves no faster than its vapour pressure in that functional allows (where it isn't also a reactant, and the calculated solids and 100 Pa of O2 can make it up; RPBE's is often many powers of ten above the others', and can give false etching), and the face keeps its structure. In a cycle, residues stay on top and block the face, and a solid that their chemical potentials favour is only noted. The precursor was also run by itself, on the steps that all its cycles on this face share, and once more with its metal's carbides, nitrides, oxides and phosphides free to grow and one atomic layer of the film within reach. Any carbon of its own can also become graphite, with no barrier, in a third such run, and in no other. In those three its own O, and its N except on a nitride, are crowded as its other fragments are. No other solid has a surface of its own, so the model can miss the growth of an oxide that ends a real window. The cycles ended sooner only where they repeated exactly, or were very slow to integrate. Any others are marked as still changing if their deposit varied by over 5% plus 0.005 atoms a nm² in the last 30, unless they swing. A swing's mean can depend on the time steps. Bare foreign adatoms that are under 1e-20 a site name no solid, unless the face also holds islands of them, or bare carbon chains.", "crowding": "A fragment's binding weakens as in DFT's layers of it, or of one with the same two or more atoms other than H, and steeply beyond the densest, which a small cell can make too sharp for a large ligand. Any other, and NH3, is raised by the layer's spreading pressure times its van der Waals footprint, and if it's volatile by at most its binding. Any attraction in DFT's layers is left out, unless single atoms gather into islands. A gas with a calculated vapour pressure counts as volatile above 1e-4 Pa, a sharp switch that can itself start or stop the growth. Only this cycle's own layers lend their curves, so another cycle on this face may crowd the same fragment differently. A molecule that may lie on top of the layer takes almost no room, so one that evaporates slowly can pile up past a layer. A metal complex's saddle is raised as its reactants are, and any other by the mean of its two sides. There are no hydrogen bonds between unlike species, so NH3 and H2O are hindered too much. In 5678 of our rev-vdW-DF2 calculations of a fragment or a saddle in a layer of another, made after this rule was chosen, the mean rise was 0.52 eV, and 0.80 eV by this rule, whose mean error was 0.50 eV (77% of the rises' mean size). 40% of those layers were of O, CO, Cl or F, and 75% on pure metals. A full layer can jam, since a step's products need their whole size in it, which can give a false lack of growth. Growth can be very sensitive to those sizes: making one residue 7% smaller cut one cycle's a hundredfold, and giving fragments that differ only in H their own sizes, in place of one, moved some onsets by over 200 K, in several functionals alike. The model also assumes that H crowds only H, that bare metal atoms crowd only each other, that a co-reactant's own O, N, halogen, Si, B, Al or Zn species crowd only each other (but for O beside a halide or oxide precursor), and that all the rest crowd each other. In DFT's layers those groups do crowd each other. The assumption stands in for a real layer's defects and for reactions on top of it, so the groups' amounts can add up to more than a real face holds. One further run has a single group. Where a layer was calculated in two cells, and its lone fragment binds more strongly in the wider one than in the narrower, that gain is left out, as is any smaller repulsion."}, "checks_against_measurements": ["This model missed our pass mark against published processes (70% of each outcome right, and temperatures within 50 K, better than guessing their median and 75% in order). So did an earlier version, whose cases guided its changes. It ran at its own doses, on flat faces, and is fitted to no case, but wasn't built blind to any. Growth counted, self-limited or not, at any temperature that the paper tried, unless one foreign solid stayed favoured. The figures are rev-vdW-DF2's. Its new cases are too few for a pass. Of 6 processes that grew the metal, it grew it in 3, but all of those are just old cases with one more dose. In 6 that grew an oxide or a nitride, it grew no metal, but nothing else either. For 7 precursors, its temperatures of decomposition were a mean 219 K from the published ones (42% of the absolute temperature; +162 K with its sign), or 120 K (23%; +40 K) if their carbon can become graphite, against 85 K for guessing their median. Many of the published ones are only upper bounds, and one is disputed. On the old cases, which are no test of the changes, it grew the metal in 19 of the 24 that did (RPBE in 4, and rev-vdW-DF2 in 2 if every adsorbate crowds every other), and wrongly in 3 of the 11 that didn't. It was off by 78 K (16%; +58 K) in 18 lowest reported temperatures of growth, against 47 K for guessing, and by 267 K (50%; +255 K) in 8 of decomposition, or 126 K (24%; +37 K) with graphite, against 86 K. Temperatures outside 50 to 650 °C count as those ends, and without graphite 9 of the 15 precursors didn't decompose below 650 °C. Most of the processes that grew the metal burn the ligands of Ru, Rh or Ir, and none confirms the model's growth from a chloride, or of a silicide or an aluminide.", "The model also missed our pass mark on published processes for Co, Cu, Ni, Pt, W and four nitrides, with no silicide or aluminide among them. They were listed beforehand, but the model was then changed after runs on closely related cycles, and a few weren't calculated. In rev-vdW-DF2 it grew the metal in 13 of 15 that did (7 if every adsorbate crowds every other, and 4 in RPBE), though two of those were only a Cu precursor's own decomposition. The count stayed at 13 until more of nitrogen's steps were added, which made it 14, but that came after these results had been seen, so the gain is no test. It grew the metal in just 2 of 12 more that had been set aside as poorer tests. It grew a conducting nitride in 2 of 10 that did, and only from 450 °C. Of 28 that gave an oxide, another nitride or nothing, it wrongly grew the conductor in 11 (4 with that crowding), and nothing in 14. With O₂ or O₃ as the only co-reactant, all 12 processes of Co, Cu, Ni and W really gave oxides, but it gave the metal in 7. It was off by a mean 122 K (23% of the absolute temperature; +89 K with its sign) in 11 lowest reported temperatures of growth, most of all on the nitrides, against 79 K for guessing their median. In 11 temperatures of decomposition, many only bounds and none on Cu or Ni, it was off by 264 K (51%; +264 K), or 135 K (26%; +84 K) with graphite, against 66 K. Those figures count as 650 °C the 2 that didn't grow below that, and the 7 that didn't decompose (1 with graphite).", "Against the tabulated enthalpies of 26 whole reactions of 12 precursors (halides, carbonyls and RuO₄), for each molecule of precursor, the mean absolute error was 1.57 eV (47% of the mean size) in rev-vdW-DF2, 1.59 (47%) in r²SCAN+rVV10, 1.94 (57%) in optB88-vdW and 1.76 (52%) in RPBE. Every one was too far uphill in every method, so the methods' spread doesn't show this error. VASP repeated three of them in all but RPBE, and was a further 0.05 to 0.36 eV uphill (2% to 13% of the error). In rev-vdW-DF2, 93 differences between them of over 0.3 eV (5.1 on average) were 15% off, and 95% had the right sign. So rev-vdW-DF2 missed our pass mark (0.5 eV and 15%). For 3 that burn two precursors' ligands, the mean absolute error was 5.53 eV (8.9% of the mean size) in rev-vdW-DF2, 4.46 (7.1%) in r²SCAN+rVV10, 5.67 (9.1%) in optB88-vdW and 4.88 (7.8%) in RPBE. So rev-vdW-DF2 missed our pass mark (the same).", "Against 15 barriers of small molecules on Ru, Rh, Ir and NiAl, derived from measurements (three are those of functionals that match molecular beams, one of them RPBE), the mean absolute error was 0.41 eV (46% of the mean size) in rev-vdW-DF2, 0.50 (55%) in r²SCAN+rVV10, 0.35 (39%) in optB88-vdW and 0.16 (18%) in RPBE. On average rev-vdW-DF2 put the 7 from the gas 0.56 eV (77%) too low, the 5 splittings on the surface 0.29 eV (31%) too low and the 3 recombinations 0.28 eV (22%) too high. In rev-vdW-DF2, 29 differences between them of over 0.2 eV (0.87 on average) were 58% off, and 86% had the right sign. So rev-vdW-DF2 missed our pass mark (0.2 eV and 25%, with differences under 50% off and 85% right in sign). RPBE met it. Trends between faces are barely tested. No measured case had a halogen, a precursor or a large ligand, or was on Mo or a silicide.", "Against 9 binding energies of H, O and small molecules on Ru, Rh and Ir, derived from measurements, the mean absolute error was 0.33 eV (29% of the mean size) in rev-vdW-DF2, 0.49 (43%) in r²SCAN+rVV10, 0.33 (29%) in optB88-vdW and 0.29 (25%) in RPBE. In rev-vdW-DF2, all of them were too strong. RPBE's error is mostly that of NH₃ and two alkanes, which it binds too weakly or not at all. In rev-vdW-DF2, 7 differences between them of over 0.2 eV (0.61 on average) were 25% off, and 100% had the right sign. So rev-vdW-DF2 missed our pass mark (0.2 eV and 25%, with differences under 50% off and 85% right in sign). Trends between faces are barely tested. No measured case had a halogen, a precursor or a large ligand, or was on Mo or a compound."], "this_network": {"fragments": 95, "steps": {"with a saddle": 121, "with no saddle on their lowest proposed path": 1, "with an estimated top": 4}, "layers": 13}, "how_steps_are_given": "Each functional's list is the reaction energy and the barrier (electronic, in eV), and log10 of the rate constant per second at 200, 300 and 400 °C. All are for the bare face, and count from reactants that lie apart, so crowding changes them. A rate is the constant times each reactant's coverage, and a landing's is for one site at its dose's pressure. The bonds and the prefactor are rev-vdW-DF2's, and the prefactor goes with the electronic barrier at 300 °C. The lists of fastest steps rank only scissions, chosen transfers and desorption, and not additions or most other reverse steps, which may be faster.", "cycle": {"simulation": "rev-vdW-DF2's at 450 °C", "outcome": "self-limited growth, with solid C favoured", "its last cycle's balance for each Rh atom, to two figures, without traces but with side reactions, which an endless supply of gas can make huge": "Rh(EtCp)(chd)(g) + 6300 NH3(g) → Rh(s) + C6H6(g) + 7 HCN(g) + 9500 H2(g) + 3200 N2(g)", "route": "One closed route along that cycle's net flows, for one unit of Rh. Others run beside it, so its net reaction needn't be the balance.", "net": {"reaction": "Rh(EtCp)(chd)(g) + 7 NH3(g) → Rh(s) + C6H6(g) + 7 HCN(g) + 25/2 H2(g)", "electronic energy, and free energy at 200, 300 and 400 °C with each gas at 1 bar, in eV": {"rev-vdW-DF2": [15.12, 4.2, 2.52, 0.82], "r²SCAN+rVV10": [16.97, 6.04, 4.37, 2.66], "optB88-vdW": [14.24, 3.31, 1.64, -0.07], "RPBE": [13.95, 3.02, 1.35, -0.36]}, "agreement": "The functionals agree on the sign at 300 °C, where they differ by up to 3.02 eV, or 122% of its mean size.", "by_other_methods": {"about": "Enthalpy at 298 K, partly from measurement. The gases and the solid's free atoms are in each method, in Gaussians, with rev-vdW-DF2's vibrations. The atoms condense by their elements' measured enthalpies of sublimation (CRC Handbook, 2000), and a compound forms from its elements in rev-vdW-DF2. It has no spin–orbit coupling, whose lowering of a heavy atom would put deposition further downhill. No rate or simulation uses it. Against the tabulated enthalpies of 12 reductions of gaseous halides and oxides by H₂, the mean absolute error was 0.46 eV (20% of the mean size) in ωB97M-V, 0.55 (23%) in ωB97M(2) and 0.35 (15%) in CCSD(T). So ωB97M-V missed our pass mark (0.5 eV and 15%). On the 26 reactions by which the slabs' methods were checked, the mean absolute error was 0.72 eV (21% of the mean size) in ωB97M-V, 0.85 (25%) in ωB97M(2) and 0.32 (9.4%) in CCSD(T). On the 3 that burn ligands, the mean absolute error was 1.68 eV (2.7% of the mean size) in ωB97M-V, 1.68 (2.7%) in ωB97M(2) and 0.32 (2.1%) in CCSD(T) (on the 1 that gave a value). No scored case had Rh or Ir.", "enthalpy_at_25_°C_eV": {"CCSD(T)": 11.92, "ωB97M-V": 12.41, "ωB97M(2)": 12.54}}}, "doses": [{"dose": "Rh(EtCp)(chd)", "sum": "Rh(EtCp)(chd)(g) → Rh(s) + C6H6(g) + 11/2 H2(g) + 7 C*", "steps": [{"step": "Rh(EtCp)(chd)(g) → Rh(EtCp)(chd)*", "rev-vdW-DF2": [-1.87, 0.0, 3.7, 3.6, 3.6], "r²SCAN+rVV10": [-2.33, 0.0, 3.7, 3.6, 3.6], "optB88-vdW": [-1.86, 0.0, 3.7, 3.6, 3.6], "RPBE": [0.2, 0.2, -2.8, -2.4, -2.1]}, {"step": "Rh(EtCp)(chd)* → Rh(cyclo[C(CHCH3)CHCHCHCH])(chd)* + H*", "rev-vdW-DF2": [-3.17, 0.27, 10.9, 11.3, 11.5], "r²SCAN+rVV10": [-3.58, 0.23, 11.4, 11.6, 11.8], "optB88-vdW": [-3.04, 0.35, 10.0, 10.5, 10.9], "RPBE": [-1.83, 0.38, 9.8, 10.3, 10.7], "bonds_at_the_saddle": "C–H 1.40 Å", "log10_prefactor": 13.6}, {"step": "Rh(cyclo[C(CHCH3)CHCHCHCH])(chd)* → Rh(chd)* + cyclo[C(CHCH3)CHCHCHCH]*", "note": "Its top is the highest of several saddles.", "rev-vdW-DF2": [-0.14, 7.7, 8.6, 9.2], "r²SCAN+rVV10": [-0.11, 0.56, 6.9, 7.9, 8.6], "optB88-vdW": [-0.19, 0.43, 8.2, 9.0, 9.6], "RPBE": [-0.35, 0.41, 8.4, 9.2, 9.7], "bonds_at_the_saddle": "Rh–C 2.36 Å", "log10_prefactor": 12.8}, {"step": "Rh(chd)* → Rh(cyclo[CH2CHCHCHCHCH])* + H*", "rev-vdW-DF2": [-0.57, 0.77, 5.8, 7.1, 8.0], "r²SCAN+rVV10": [-0.71, 0.79, 5.7, 7.0, 7.9], "optB88-vdW": [-0.49, 0.83, 5.2, 6.6, 7.6], "RPBE": [-0.19, 0.74, 6.2, 7.4, 8.3], "bonds_at_the_saddle": "C–H 1.45 Å", "log10_prefactor": 13.9}, {"step": "Rh(cyclo[CH2CHCHCHCHCH])* → Rh* + cyclo[CH2CHCHCHCHCH]*", "rev-vdW-DF2": [-0.18, 0.28, 9.4, 10.0, 10.4], "r²SCAN+rVV10": [-0.13, 0.3, 9.2, 9.8, 10.2], "optB88-vdW": [-0.21, 0.25, 9.7, 10.2, 10.6], "RPBE": [-0.29, 0.24, 9.8, 10.3, 10.7], "bonds_at_the_saddle": "Rh–C 3.33 Å", "log10_prefactor": 12.4}, {"step": "cyclo[C(CHCH3)CHCHCHCH]* → cyclo[C(CHCH2)CHCHCHCH]* + H*", "rev-vdW-DF2": [-0.33, 0.39, 9.8, 10.3, 10.7], "r²SCAN+rVV10": [-0.42, 0.36, 10.1, 10.6, 10.9], "optB88-vdW": [-0.26, 0.49, 8.8, 9.5, 9.9], "RPBE": [-0.12, 0.58, 7.8, 8.7, 9.2], "bonds_at_the_saddle": "C–H 1.48 Å", "log10_prefactor": 13.8}, {"step": "cyclo[C(CHCH2)CHCHCHCH]* → cyclo[C(CHCH)CHCHCHCH]* + H*", "rev-vdW-DF2": [0.02, 0.51, 8.8, 9.5, 10.0], "r²SCAN+rVV10": [-0.06, 0.47, 9.1, 9.8, 10.2], "optB88-vdW": [0.1, 0.6, 7.8, 8.7, 9.3], "RPBE": [0.15, 0.63, 7.4, 8.4, 9.0], "bonds_at_the_saddle": "C–H 1.62 Å", "log10_prefactor": 13.9}, {"step": "cyclo[C(CHCH)CHCHCHCH]* → CHCHCHCHCCHCH*", "rev-vdW-DF2": [0.38, 1.03, 2.5, 4.4, 5.7], "r²SCAN+rVV10": [0.31, 1.04, 2.4, 4.3, 5.6], "optB88-vdW": [0.37, 1.08, 2.0, 4.0, 5.3], "RPBE": [0.39, 1.07, 2.1, 4.1, 5.4], "bonds_at_the_saddle": "C–C 2.01 Å", "log10_prefactor": 13.4}, {"step": "cyclo[CH2CHCHCHCHCH]* → C6H6* + H*", "rev-vdW-DF2": [-0.82, 0.22, 10.7, 11.0, 11.2], "r²SCAN+rVV10": [-0.93, 0.18, 11.1, 11.3, 11.5], "optB88-vdW": [-0.77, 0.28, 10.1, 10.5, 10.8], "RPBE": [-0.71, 0.29, 10.0, 10.4, 10.7], "bonds_at_the_saddle": "C–H 1.22 Å", "log10_prefactor": 12.9}, {"step": "CHCHCHCHCCHCH* → CHCHCCHCHCHC* + H*", "rev-vdW-DF2": [-0.17, 0.56, 9.3, 10.1, 10.7], "r²SCAN+rVV10": [-0.25, 0.55, 9.3, 10.1, 10.7], "optB88-vdW": [-0.06, 0.67, 8.1, 9.1, 9.8], "RPBE": [-0.08, 0.64, 8.4, 9.4, 10.0], "bonds_at_the_saddle": "C–H 1.49 Å", "log10_prefactor": 15.0}, {"step": "CHCHCCHCHCHC* → CCHCHCHC* + C2H2*", "rev-vdW-DF2": [-0.16, 1.15, 1.5, 3.5, 5.0], "r²SCAN+rVV10": [-0.28, 1.15, 1.5, 3.5, 5.0], "optB88-vdW": [-0.13, 1.17, 1.3, 3.4, 4.9], "RPBE": [-0.19, 1.14, 1.6, 3.7, 5.1], "bonds_at_the_saddle": "C–C 2.00 Å", "log10_prefactor": 13.7}, {"step": "C6H6* → C6H6(g)", "rev-vdW-DF2": [2.91, 2.91, -13.9, -8.6, -4.8], "r²SCAN+rVV10": [3.36, 3.36, -18.7, -12.5, -8.2], "optB88-vdW": [2.76, 2.76, -12.3, -7.2, -3.7], "RPBE": [1.21, 1.21, 4.2, 6.4, 7.9], "log10_prefactor": 17.0}, {"step": "CCHCHCHC* → CHCHCHC* + C*", "rev-vdW-DF2": [-0.36, 1.26, 0.3, 2.6, 4.2], "r²SCAN+rVV10": [-0.42, 1.39, -1.1, 1.4, 3.2], "optB88-vdW": [-0.25, 1.26, 0.4, 2.6, 4.2], "RPBE": [-0.29, 1.15, 1.5, 3.5, 5.0], "bonds_at_the_saddle": "C–C 2.04 Å", "log10_prefactor": 13.7}, {"step": "CHCHCHC* → CCHCHC* + H*", "rev-vdW-DF2": [-0.41, 0.32, 11.2, 11.6, 12.0], "r²SCAN+rVV10": [-0.52, 0.28, 11.6, 12.0, 12.2], "optB88-vdW": [-0.32, 0.41, 10.3, 10.8, 11.3], "RPBE": [-0.34, 0.38, 10.6, 11.1, 11.5], "bonds_at_the_saddle": "C–H 1.48 Å", "log10_prefactor": 14.4}, {"step": "CCHCHC* → CHCHC* + C*", "rev-vdW-DF2": [0.09, 1.32, -0.6, 1.8, 3.5], "r²SCAN+rVV10": [-0.02, 1.3, -0.4, 1.9, 3.6], "optB88-vdW": [0.11, 1.35, -0.9, 1.6, 3.3], "RPBE": [0.13, 1.38, -1.2, 1.3, 3.0], "bonds_at_the_saddle": "C–C 1.78 Å", "log10_prefactor": 13.4}, {"step": "CHCHC* → C2H2* + C*", "rev-vdW-DF2": [-1.18, 0.28, 10.6, 11.0, 11.3], "r²SCAN+rVV10": [-1.29, 0.26, 10.9, 11.2, 11.5], "optB88-vdW": [-1.09, 0.41, 9.1, 9.8, 10.3], "RPBE": [-1.07, 0.4, 9.3, 10.0, 10.4], "bonds_at_the_saddle": "C–C 1.74 Å", "log10_prefactor": 13.5}, {"step": "C2H2* → CHC* + H*", "times": "2", "rev-vdW-DF2": [0.09, 0.79, 6.3, 7.5, 8.4], "r²SCAN+rVV10": [-0.01, 0.75, 6.7, 7.9, 8.7], "optB88-vdW": [0.17, 0.86, 5.4, 6.9, 7.9], "RPBE": [0.16, 0.84, 5.7, 7.1, 8.1], "bonds_at_the_saddle": "C–H 1.54 Å", "log10_prefactor": 14.5}, {"step": "CHC* → C2* + H*", "times": "2", "rev-vdW-DF2": [0.84, 1.5, -1.5, 1.1, 2.9], "r²SCAN+rVV10": [0.73, 1.49, -1.4, 1.2, 3.0], "optB88-vdW": [0.82, 1.49, -1.4, 1.1, 3.0], "RPBE": [0.9, 1.55, -2.1, 0.6, 2.5], "bonds_at_the_saddle": "C–H 1.63 Å", "log10_prefactor": 14.3}, {"step": "C2* → 2 C*", "times": "2", "rev-vdW-DF2": [-1.88, 0.79, 4.3, 5.7, 6.7], "r²SCAN+rVV10": [-2.01, 0.79, 4.3, 5.7, 6.7], "optB88-vdW": [-1.68, 0.91, 3.0, 4.6, 5.8], "RPBE": [-1.75, 0.85, 3.7, 5.2, 6.3], "bonds_at_the_saddle": "C–C 1.80 Å", "log10_prefactor": 12.7}, {"step": "2 H* → H2*, with no saddle by assumption", "times": "11/2", "note": "Many starts of H2* fell apart as they relaxed on the learned potential PET-MAD, so the simulation lets it split and rejoin with no saddle, beside any path that has one. DFT didn't test that.", "reaction_energy_eV": {"rev-vdW-DF2": 0.99, "r²SCAN+rVV10": 1.2, "optB88-vdW": 0.89, "RPBE": 0.8}}, {"step": "H2* → H2(g)", "times": "11/2", "rev-vdW-DF2": [0.05, 0.05, 11.3, 11.2, 11.2], "r²SCAN+rVV10": [0.08, 0.08, 11.0, 11.0, 11.0], "optB88-vdW": [0.07, 0.07, 11.1, 11.1, 11.1], "RPBE": [-0.05, 0.0, 12.4, 12.1, 11.9], "log10_prefactor": 11.7}, {"step": "Rh* → Rh(s)", "reaction_energy_eV": {"rev-vdW-DF2": -0.83, "r²SCAN+rVV10": -0.84, "optB88-vdW": -0.76, "RPBE": -0.67}}]}, {"dose": "NH3", "sum": "7 NH3(g) + 7 C* → 7 HCN(g) + 7 H2(g)", "steps": [{"step": "NH3(g) → NH3*", "times": "7", "rev-vdW-DF2": [-1.17, 0.0, 5.3, 5.2, 5.2], "r²SCAN+rVV10": [-1.29, 0.0, 5.3, 5.2, 5.2], "optB88-vdW": [-1.16, 0.0, 5.3, 5.2, 5.2], "RPBE": [-0.64, 0.0, 5.3, 5.2, 5.2]}, {"step": "NH3* → NH2* + H*", "times": "7", "rev-vdW-DF2": [-0.17, 0.98, 3.0, 4.5, 5.6], "r²SCAN+rVV10": [-0.27, 0.96, 3.2, 4.7, 5.8], "optB88-vdW": [-0.14, 1.03, 2.4, 4.1, 5.2], "RPBE": [0.01, 1.15, 1.2, 3.0, 4.3], "bonds_at_the_saddle": "N–H 1.43 Å", "log10_prefactor": 13.1}, {"step": "NH2* → NH* + H*", "times": "7", "rev-vdW-DF2": [-0.17, 1.12, 3.4, 5.1, 6.4], "r²SCAN+rVV10": [-0.25, 1.15, 3.1, 4.9, 6.1], "optB88-vdW": [-0.1, 1.18, 2.8, 4.6, 5.9], "RPBE": [-0.01, 1.22, 2.3, 4.2, 5.6], "bonds_at_the_saddle": "N–H 1.56 Å", "log10_prefactor": 15.0}, {"step": "NH* → H* + N*", "times": "7", "rev-vdW-DF2": [0.2, 1.38, 0.4, 2.7, 4.3], "r²SCAN+rVV10": [0.18, 1.46, -0.4, 2.0, 3.8], "optB88-vdW": [0.23, 1.43, -0.1, 2.3, 4.0], "RPBE": [0.2, 1.39, 0.3, 2.6, 4.3], "bonds_at_the_saddle": "N–H 1.49 Å", "log10_prefactor": 14.9}, {"step": "C* + N* → CN*", "times": "7", "rev-vdW-DF2": [0.56, 2.21, -10.8, -6.7, -3.8], "r²SCAN+rVV10": [0.61, 2.33, -12.1, -7.8, -4.7], "optB88-vdW": [0.42, 2.18, -10.5, -6.5, -3.6], "RPBE": [0.42, 2.14, -10.1, -6.1, -3.3], "bonds_at_the_saddle": "C–N 1.87 Å", "log10_prefactor": 12.7}, {"step": "CN* + H* → HCN*", "times": "7", "rev-vdW-DF2": [0.09, 0.72, 5.1, 6.4, 7.4], "r²SCAN+rVV10": [0.23, 0.79, 4.3, 5.8, 6.9], "optB88-vdW": [0.06, 0.73, 4.9, 6.3, 7.3], "RPBE": [0.06, 0.72, 5.1, 6.4, 7.4], "bonds_at_the_saddle": "C–H 1.50 Å", "log10_prefactor": 12.7}, {"step": "HCN* → HCN(g)", "times": "7", "rev-vdW-DF2": [2.2, 2.2, -6.0, -2.0, 0.8], "r²SCAN+rVV10": [2.47, 2.47, -8.9, -4.4, -1.2], "optB88-vdW": [2.07, 2.07, -4.7, -0.9, 1.7], "RPBE": [1.39, 1.39, 2.6, 5.1, 6.8], "log10_prefactor": 17.3}, {"step": "2 H* → H2*, with no saddle by assumption", "times": "7", "values": "as above"}, {"step": "H2* → H2(g)", "times": "7", "values": "as above"}]}]}, "competing_reactions": {"fastest_steps_of_each_reactant_and_ligand": {"Rh(EtCp)(chd)*": [{"step": "Rh(EtCp)(chd)* + H* → Rh(chd)* + EtCpH*", "note": "Its top isn't a converged saddle, but is held where a learned potential's was.", "rev-vdW-DF2": [-2.09, 0.23, 11.5, 11.8, 12.1], "r²SCAN+rVV10": [-2.25, 0.23, 11.4, 11.8, 12.0], "optB88-vdW": [-2.1, 0.26, 11.1, 11.5, 11.8], "RPBE": [-1.21, 0.25, 11.2, 11.6, 11.9], "log10_prefactor": 13.8}, {"step": "Rh(EtCp)(chd)* → Rh(cyclo[C(CHCH3)CHCHCHCH])(chd)* + H*", "values": "as above"}, {"step": "Rh(EtCp)(chd)* → Rh(EtCp)* + chd*", "note": "Its top isn't a converged saddle, but is held where a learned potential's was.", "rev-vdW-DF2": [-2.67, 0.19, 10.8, 11.1, 11.3], "r²SCAN+rVV10": [-2.88, 0.2, 10.7, 11.0, 11.2], "optB88-vdW": [-2.7, 0.15, 11.2, 11.5, 11.6], "RPBE": [-2.22, 0.3, 9.7, 10.2, 10.5], "log10_prefactor": 12.8}, {"step": "Rh(EtCp)(chd)* → Rh(EtCp)(chd)(g)", "rev-vdW-DF2": [1.87, 1.87, -2.5, 1.0, 3.4], "r²SCAN+rVV10": [2.33, 2.33, -7.5, -3.1, -0.1], "optB88-vdW": [1.86, 1.86, -2.4, 1.0, 3.4], "RPBE": [-0.2, 0.0, 13.0, 13.1, 13.1], "log10_prefactor": 17.4}], "NH3*": [{"step": "NH3* → NH3(g)", "rev-vdW-DF2": [1.17, 1.17, 3.5, 5.5, 6.8], "r²SCAN+rVV10": [1.29, 1.29, 2.2, 4.3, 5.8], "optB88-vdW": [1.16, 1.16, 3.6, 5.5, 6.8], "RPBE": [0.64, 0.64, 9.1, 10.1, 10.7], "log10_prefactor": 15.7}, {"step": "NH3* → NH2* + H*", "values": "as above"}, {"step": "NH3* + NH* → 2 NH2*", "rev-vdW-DF2": [0.0, 1.07, 1.6, 3.3, 4.6], "r²SCAN+rVV10": [-0.02, 1.14, 0.9, 2.7, 4.0], "optB88-vdW": [-0.04, 1.04, 1.9, 3.6, 4.7], "RPBE": [0.02, 1.03, 2.0, 3.7, 4.8], "bonds_at_the_saddle": "N–H 1.27 Å, N–H 1.32 Å", "log10_prefactor": 12.7}], "(EtCp)*": [{"step": "(EtCp)* → cyclo[C(CHCH3)CHCHCHCH]* + H*", "rev-vdW-DF2": [-0.44, 0.23, 11.0, 11.3, 11.4], "r²SCAN+rVV10": [-0.57, 0.17, 11.7, 11.8, 11.9], "optB88-vdW": [-0.4, 0.3, 10.3, 10.6, 10.9], "RPBE": [-0.15, 0.46, 8.5, 9.2, 9.7], "bonds_at_the_saddle": "C–H 1.39 Å", "log10_prefactor": 13.2}], "chd*": [{"step": "chd* → cyclo[CH2CHCHCHCHCH]* + H*", "rev-vdW-DF2": [-0.64, 0.18, 12.1, 12.3, 12.4], "r²SCAN+rVV10": [-0.72, 0.16, 12.3, 12.5, 12.6], "optB88-vdW": [-0.59, 0.25, 11.3, 11.6, 11.9], "RPBE": [-0.49, 0.29, 10.9, 11.3, 11.6], "bonds_at_the_saddle": "C–H 1.44 Å", "log10_prefactor": 13.9}, {"step": "chd* → chd(g)", "rev-vdW-DF2": [2.68, 2.68, -10.4, -5.4, -2.0], "r²SCAN+rVV10": [3.12, 3.12, -15.1, -9.3, -5.3], "optB88-vdW": [2.59, 2.59, -9.4, -4.6, -1.3], "RPBE": [1.02, 1.02, 7.3, 9.2, 10.5], "log10_prefactor": 18.1}]}, "the_precursor_alone": {"about": "One dose and purge of the precursor on the clean face at 400 °C, in rev-vdW-DF2's simulation.", "gases_given_off_less_taken_up_per_nm2": {"H2(g)": 10, "Rh(EtCp)(chd)(g)": -2.0, "C6H6(g)": 1.8}, "left_on_each_nm2": {"C*": 7.5, "CCHCHCC*": 1.3, "CCCHCHCC*": 0.18, "CCHCHC*": 0.08}, "one_of_its_routes": "Rh(EtCp)(chd)(g) → Rh(s) + C6H6(g) + CCHCHCC* + 9/2 H2(g) + 2 C*", "steps": [{"step": "Rh(EtCp)(chd)(g) → Rh(EtCp)(chd)*", "values": "as above"}, {"step": "Rh(EtCp)(chd)* → Rh(cyclo[C(CHCH3)CHCHCHCH])(chd)* + H*", "values": "as above"}, {"step": "Rh(cyclo[C(CHCH3)CHCHCHCH])(chd)* → Rh(chd)* + cyclo[C(CHCH3)CHCHCHCH]*", "values": "as above"}, {"step": "Rh(chd)* → Rh(cyclo[CH2CHCHCHCHCH])* + H*", "values": "as above"}, {"step": "Rh(cyclo[CH2CHCHCHCHCH])* → Rh* + cyclo[CH2CHCHCHCHCH]*", "values": "as above"}, {"step": "cyclo[C(CHCH3)CHCHCHCH]* → cyclo[C(CHCH2)CHCHCHCH]* + H*", "values": "as above"}, {"step": "cyclo[C(CHCH2)CHCHCHCH]* → cyclo[C(CHCH)CHCHCHCH]* + H*", "values": "as above"}, {"step": "cyclo[C(CHCH)CHCHCHCH]* → CHCHCHCHCCHCH*", "values": "as above"}, {"step": "cyclo[CH2CHCHCHCHCH]* → C6H6* + H*", "values": "as above"}, {"step": "CHCHCHCHCCHCH* → CHCHCCHCHCHC* + H*", "values": "as above"}, {"step": "CHCHCCHCHCHC* → CCHCHCHC* + C2H2*", "values": "as above"}, {"step": "C6H6* → C6H6(g)", "values": "as above"}, {"step": "CCHCHCHC* → CHCHCHC* + C*", "values": "as above"}, {"step": "CHCHCHC* → CCHCHC* + H*", "values": "as above"}, {"step": "C2H2* → CHC* + H*", "values": "as above"}, {"step": "CHC* → C2* + H*", "values": "as above"}, {"step": "C2* → 2 C*", "values": "as above"}, {"step": "CCHCHC* + C* → CCHCHCC*", "rev-vdW-DF2": [1.08, 1.94, -7.7, -4.1, -1.5], "r²SCAN+rVV10": [1.31, 2.1, -9.3, -5.5, -2.7], "optB88-vdW": [0.9, 1.89, -7.1, -3.6, -1.1], "RPBE": [0.89, 1.88, -7.0, -3.5, -1.1], "bonds_at_the_saddle": "C–C 1.81 Å", "log10_prefactor": 13.0}, {"step": "2 H* → H2*, with no saddle by assumption", "times": "9/2", "values": "as above"}, {"step": "H2* → H2(g)", "times": "9/2", "values": "as above"}, {"step": "Rh* → Rh(s)", "values": "as above"}]}, "by_thermodynamics": {"about": "Each reactant's most favourable overall reaction by itself or with the film, whatever its rate, among the calculated solids and this network's gases, by rev-vdW-DF2's free energy at 300 °C.", "Rh(EtCp)(chd)": {"reaction": "Rh(EtCp)(chd)(g) → Rh(s) + 35/4 C(s) + 17/4 CH4(g)", "electronic energy, and free energy at 200, 300 and 400 °C with each gas at 1 bar, in eV": {"rev-vdW-DF2": [-5.1, -7.24, -7.64, -8.02], "r²SCAN+rVV10": [-5.25, -7.4, -7.79, -8.17], "optB88-vdW": [-5.29, -7.44, -7.83, -8.21], "RPBE": [-4.25, -6.39, -6.79, -7.17]}, "agreement": "The functionals agree on the sign at 300 °C, where they differ by up to 1.04 eV, or 14% of its mean size."}, "NH3": {"reaction": "NH3(g) → 3/2 H2(g) + 1/2 N2(g)", "electronic energy, and free energy at 200, 300 and 400 °C with each gas at 1 bar, in eV": {"rev-vdW-DF2": [0.84, -0.01, -0.12, -0.24], "r²SCAN+rVV10": [0.99, 0.14, 0.03, -0.09], "optB88-vdW": [0.77, -0.08, -0.19, -0.31], "RPBE": [0.8, -0.05, -0.16, -0.28]}, "agreement": "The functionals disagree on the sign at 300 °C, where they differ by up to 0.22 eV, or 176% of its mean size."}}, "decomposition_in_the_gas": {"method": "Single points in Gaussian bases in our DFT code, on PBE0-D3(BJ) structures, for the single steps that a search with the learned potential OrbMol-v2 found likeliest. Saddles have transition-state theory's rates, and bonds that break without one a ceiling, from rejoining at every collision. The rates are for 10 Pa of the vapour in 100 Pa of N2, and are forward ones alone, so less is lost where the products rejoin. Surfaces, chains and routes of several steps aren't counted, and can be far faster. Against 5 measured rates of silanes' and aluminium alkyls' eliminations at high pressure, the rates were off by a mean factor of 18.1 in ωB97M-V, 19.8 in PBE0-D3(BJ) and 86.0 in r²SCAN-D4. As free-energy barriers, in ωB97M-V, 8 differences between them of over 0.2 eV (0.68 on average) were 29% off, and 100% had the right sign. So ωB97M-V missed our pass mark (tenfold, with differences under 50% off and 85% right in sign). No transition metal's rate was checked, nor the slowing at low pressure. These rates aren't in the simulation.", "Rh(EtCp)(chd)": {"fastest_at_400_°C": "Rh(EtCp)(chd) → Rh(EtCp) + chd", "doubts": ["A cyclic diene can pass its hydrogens to the metal and on to another ligand, or lose them as H2, in several steps, which the total lacks.", "Some of these results are doubtful; see the notes after them."], "log10 of a ceiling on the calculated channels' forward rate per second at 200, 300 and 400 °C": {"ωB97M-V": [-13.1, -7.1, -2.9], "PBE0-D3(BJ)": [-15.3, -8.9, -4.4], "r²SCAN-D4": [-17.5, -10.7, -6.0], "ωB97M(2)": [-20.3, -13.0, -7.9], "CCSD(T)": [-18.8, -11.8, -6.9]}, "notes_on_the_results": {"doubts": ["The fastest channel, Rh(EtCp)(chd) → Rh(EtCp) + chd, needs a change of spin, so its real rate may be lower by many powers of ten.", "ωB97M-V's energy of Rh(EtCp)(chd) → Rh(EtCp) + chd is 52 kJ/mol below CCSD(T)'s 373 (both electronic), so the main value is unsure."]}}, "NH3": {"fastest_at_400_°C": "NH3 → NH2 + H", "log10 of a ceiling on the calculated channels' forward rate per second at 200, 300 and 400 °C": {"ωB97M-V": [-38.2, -29.6, -23.6], "PBE0-D3(BJ)": [-36.8, -28.6, -22.7], "r²SCAN-D4": [-36.3, -28.1, -22.3], "ωB97M(2)": [-38.4, -29.8, -23.8], "CCSD(T)": [-37.9, -29.4, -23.5]}}}}, "simulated_growth": {"about": "Simulated every 25 °C. Growth is the metal's atoms a nm² in the last cycle, and counts from 0.15. It's unlimited, as in chemical vapour deposition, if it's over 30 or if a dose of the precursor by itself still deposits over a quarter as much after 200 to 1,900 s of it, on the shared steps, which lack any traps or routes that this cycle's add. That deposit may then still be changing, by tenfold or more. What one reactant deposits otherwise is named at about that share, and etching is a net loss of the metal. Such rates assume an endless supply of gas. Self-limited growth needn't be saturated, since the cycle may clear the residues that stop a reactant by itself. A window is where growth is self-limited, the metal's share of the deposit is within 9 at.% of the film's, the precursor doesn't go on depositing with its residues, and no foreign solid is named. One is named only if it's favoured at the end of every dose (in unlimited growth, of the precursor's), among the elements and the incomplete set of compounds, nearly all binary, that were calculated. The face also has to hold over one atom a nm² of each of its foreign elements, even if only in whole ligands, so a solid may be favoured within a window too. Of several, the one that gains most for each of its atoms is named, though another may be more stable. Where the cycles swing, and no solid passes that test in all of them, one that passes it in over half of them is named. All four functionals put every checked deposition from a halide, a carbonyl or RuO4 too far uphill, by about half of its enthalpy's mean size, so a lack of growth, or etching, may be false even where they agree.", "doubt": "The precursor's carbon has no sink in the model's main runs, so any that stays shuts the face, and limits the growth by assumption. A lack of deposition by the precursor alone, or a window's upper end, is therefore no sign that it's stable. In the other limit, if its carbon can also become graphite with no barrier, which may be too easy, the precursor alone first goes on depositing at 275 °C in rev-vdW-DF2. Only bare C atoms and chains become graphite, so any other fragments can jam the face, and delay that by over 100 K. Near or below the simulated amounts of N*, DFT's layers rebuild the face or react, so their saturation is unsure, and a real face may go on reacting.", "rev-vdW-DF2": {"outcomes": {"50 to 425 °C": "no growth of Rh, with solid C favoured", "450 °C": "self-limited growth, with solid C favoured", "475 to 650 °C": "self-limited growth"}, "°C": [100, 150, 200, 250, 300, 350, 400], "Rh in a cycle": [0, 0, 0, 0, 0, 0, 0.046], "Rh from the precursor alone, with no sink for its carbon": [0, 0, 0, 0, 0, 0, 0], "Rh from the precursor alone, if its residues can form solids, and its carbon graphite, with no barrier": [0, 0, 0.0051, 0.0054, 3.4, 6.0, 91], "C left in broken ligands by its first dose": [19, 19, 19, 19, 18, 17, 16], "at_400_°C_where_the_cycles_give_no_growth": {"left_on_each_nm2": {"C*": 9.0, "N*": 3.6, "CCHCHCC*": 0.43, "CCHCHC*": 0.14}, "most_limiting_step": "C* + N* → CN*, in the dose and purge of NH3. Its barrier on the bare face is 2.21 eV. Made ten times faster both ways, it raises the growth a few cycles later from 0.046 to 0.38, the most of 29 tried that pile up no residue. Over the last 20 of 200 more cycles the mean growth is 0.38 with that haste, and 0.046 without."}}, "r²SCAN+rVV10": {"outcomes": {"50 °C": "no growth of Rh", "75 to 425 °C": "no growth of Rh, with solid C favoured", "450 to 475 °C": "self-limited growth, with solid C favoured", "500 to 650 °C": "self-limited growth"}, "°C": [100, 150, 200, 250, 300, 350, 400], "Rh in a cycle": [0, 0, 0, 0, 0, 0, 0.035], "Rh from the precursor alone, with no sink for its carbon": [0, 0, 0, 0, 0, 0, 0], "Rh from the precursor alone, if its residues can form solids, and its carbon graphite, with no barrier": [0, 0, 0.0057, 0, 0.012, 3.5, 4.3], "C left in broken ligands by its first dose": [21, 21, 22, 20, 19, 18, 16], "at_400_°C_where_the_cycles_give_no_growth": {"left_on_each_nm2": {"C*": 11, "N*": 6.1, "CCHCHC*": 0.26, "CCHCHCC*": 0.13}, "most_limiting_step": "C* + N* → CN*, in the dose and purge of NH3. Its barrier on the bare face is 2.33 eV. Made ten times faster both ways, it raises the growth a few cycles later from 0.035 to 0.34, the most of 28 tried that pile up no residue. Over the last 20 of 200 more cycles the mean growth is 0.34 with that haste, and 0.035 without."}}, "optB88-vdW": {"outcomes": {"50 °C": "no growth of Rh", "75 to 450 °C": "no growth of Rh, with solid C favoured", "475 to 500 °C": "self-limited growth, with solid C favoured", "525 to 650 °C": "self-limited growth"}, "°C": [100, 150, 200, 250, 300, 350, 400], "Rh in a cycle": [0, 0, 0, 0, 0, 0, 0.014], "Rh from the precursor alone, with no sink for its carbon": [0, 0, 0, 0, 0, 0, 0], "Rh from the precursor alone, if its residues can form solids, and its carbon graphite, with no barrier": [0, 0, 0.0068, 0, 3.7, 5.2, 60], "where_the_layer_swings_from_cycle_to_cycle_so_that_the_last_ones'_mean_is_given": "500 °C", "C left in broken ligands by its first dose": [19, 19, 19, 19, 19, 18, 18], "at_400_°C_where_the_cycles_give_no_growth": {"left_on_each_nm2": {"C*": 5.4, "CCHCHCC*": 2.1, "N*": 2.0, "CCHCHC*": 0.14}, "most_limiting_step": "C* + N* → CN*, in the dose and purge of NH3. Its barrier on the bare face is 2.18 eV. Made ten times faster both ways, it raises the growth a few cycles later from 0.014 to 0.15, the most of 34 tried that pile up no residue. Over the last 20 of 200 more cycles the mean growth is 0.15 with that haste, and 0.014 without."}}, "RPBE": {"outcomes": {"50 to 650 °C": "no growth of Rh"}, "°C": [100, 150, 200, 250, 300, 350, 400], "Rh in a cycle": [0, 0, 0, 0, 0, 0, 0], "Rh from the precursor alone, with no sink for its carbon": [0, 0, 0, 0, 0, 0, 0], "Rh from the precursor alone, if its residues can form solids, and its carbon graphite, with no barrier": [0, 0, 0, 0, 0, 0, 0], "C left in broken ligands by its first dose": [0, 0, 0, 0, 0, 0.0074, 0.014], "at_400_°C_where_the_cycles_give_no_growth": {"left_on_each_nm2": {"C*": 1.0, "N*": 0.85}, "most_limiting_step": "The face is still slowly filling with C, of which the doses remove less than they bring."}}, "rev-vdW-DF2, if every adsorbate crowds every other": {"50 to 600 °C": "no growth of Rh, with solid C favoured", "625 °C": "self-limited growth, with solid C favoured", "650 °C": "self-limited growth"}}, "one_simulated_cycle": {"about": "Cycle 15 of rev-vdW-DF2's simulation at 450 °C, on each nm². Only the largest amounts are given.", "doses": [{"dose": "Rh(EtCp)(chd)", "gases_given_off_less_taken_up": {"H2(g)": 1.5, "N2(g)": 0.34, "Rh(EtCp)(chd)(g)": -0.28, "C6H6(g)": 0.28, "HCN(g)": 0.0085}, "left_after_its_purge": {"C*": 9.7, "N*": 0.66}}, {"dose": "NH3", "gases_given_off_less_taken_up": {"H2(g)": 2600, "NH3(g)": -1700, "N2(g)": 870, "HCN(g)": 1.9}, "left_after_its_purge": {"C*": 7.8, "N*": 1.3}}]}, "simulated_window_up_to_400_°C": {"rev-vdW-DF2": "none", "r²SCAN+rVV10": "none", "optB88-vdW": "none", "RPBE": "none", "agreement": "No functional has one.", "rev-vdW-DF2, if every adsorbate crowds every other": "none"}}